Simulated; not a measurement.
{"formula": "LiVO2(TeO3)", "space_group": "P2_12_12_1", "property": "point defect", "of": {"defect": "N on O's site", "site": ["O", "4a", 0.1843, 0.6758, 0.0811]}, "method": {"name": "DD-RSH-CAM supercell at one k-point, with the atoms held where r²SCAN left them after a search in PBEsol, and corrected for its size", "program": "VASP 6.6.1, with our DFT code for the band gap and the permittivities, and pydefect 0.10.1 for the correction", "known_error": "Four deep acceptors' levels were 0.4 to 1.2 eV deeper than measured."}, "notes": ["VASP then ran DD-RSH-CAM on four of the defect's structures and on the perfect cell, with the atoms held. Those are the states that were stable in r²SCAN or might become so, and the hybrid hasn't tested any other charge. The valence-band top is the perfect cell's highest level, moved by r²SCAN's step from its k-point to the true top, and the gap of 5.2 eV is DD-RSH-CAM's by our DFT code. These values leave out spin–orbit coupling, which hardly changes the ground state's gap. DD-RSH-CAM's share of exact exchange falls from 100% at short range to 23% at long range, which is the inverse of the crystal's electronic permittivity, and is half way between at 0.4 Å. Where a band edge is made of d levels whose shell isn't full, DD-RSH-CAM's gap can be far too wide: by 1 to 3 eV in the monoxides from MnO to NiO (Liu et al., 2020, J. Phys.: Condens. Matter 32, 015502). In our tests it is 0.7 eV too wide in TiO₂, whose shell is empty, and in LiCoO₂, whose cobalt has no moment, it is 6.5 eV where HSE06 gives 4.2.", "Each charge's spin was chosen at a k-point that splits degenerate levels, and in PBEsol unless another came close there, so a higher one may be the true one. Only the nearest neighbours are listed, so longer bonds may be left out.", "The remaining notes are on the crystal's structure and ground state.", "In a chromate or an alkali metal's vanadate, the gap in r²SCAN can be too wide, as four were by 15 to 23% in our tests."], "caution": "Some of these results are doubtful; see the notes after them.", "values": {"host_band_gap_eV": 5.25, "stable_charges": null, "transition_levels": [{"charges": "+3/+2", "above_valence_band_eV": null, "below_conduction_band_eV": null}, {"charges": "+2/-1", "above_valence_band_eV": null, "below_conduction_band_eV": null}]}, "structure": {"cell": {"a": 5.132, "b": 8.331, "c": 9.577}, "sites": [["Li", "4a", 0.037, 0.1195, 0.0262], ["V", "4a", 0.0419, 0.4767, 0.1482], ["Te", "4a", 0.037, 0.1845, 0.6466], ["O", "4a", 0.1589, 0.508, 0.3094], ["O", "4a", 0.1647, 0.0238, 0.5312], ["O", "4a", 0.1843, 0.6758, 0.0811], ["O", "4a", 0.2156, 0.1006, 0.8077], ["O", "4a", 0.2124, 0.3244, 0.0897]], "relaxed_in": "r²SCAN", "starting_structure": "a calculated one from the Materials Project"}, "ground_state": {"method": "r²SCAN", "program": "our DFT code", "energy_above_hull_meV_per_atom": 0, "magnetic_order": "none"}, "notes_on_the_results": {"notes": ["Charges from +3 to −1 were calculated, in a supercell of 64 atoms whose images lie 9.8 Å apart. There, at one mean-value k-point, away from Γ, VASP relaxed 19 defect structures with PBEsol, and then, with r²SCAN, the best at each charge that the defect held. A relaxation stops, often at its first step in the second functional, once it is predicted to gain under 4 meV more in the first or 8 meV in the second, and that gain is counted. One that runs out of steps may have up to 50 meV left. The size correction (after Kumagai and Oba) uses a static permittivity of 11 to 21 by axis. Of three sites it is on the one that is lowest at a charge of −1, by 0.29 and 0.55 eV in PBEsol. Its other charges were started only there, and on another site its levels may differ. Of the five sites that O has, only three were calculated.", "The study in r²SCAN has these doubts. The closed shell at a charge of +1 came out unstable beside a stable open one, from whose structure it wasn't started. So a lower form or spin of it may have been missed, and its energy and levels aren't settled. A charge of 0 may be stable too, since there is only a bound on its energy. The hybrid ran only on its structures, so a level beside a charge of +1 isn't settled here either.", "As the Fermi level rises through the gap, the defect's charge seems to go from +3 to +2, then −1. (+3/+2) isn't settled, and came out 2.40 eV above the valence-band top and 2.85 eV below the conduction-band bottom. (+2/−1) isn't settled: at a charge of 0, the search for a trapped hole found only one that has at most a quarter of its orbital on any one atom, and whose depth this method can't give. Such a carrier can still be a small polaron that one atom shares with its neighbours. By r²SCAN or r²SCAN+rVV10, with the self-interaction taken out, most that we examined had over two thirds of their orbital on seven atoms. Whatever that state's energy, the charges +1 and −1 cross 2.08 eV above the valence-band top and 3.16 eV below the conduction-band bottom, so the acceptor level is at least that deep. The charge of +2 may not be stable at all, since the state at a charge of 0 may lie lower.", "Counting from the valence-band top, the study from r²SCAN's energies, in HSE06's gap of 4.0 eV, has (+3/+2) at 1.39 eV; (+2/−1) unsettled at 1.63 eV. That puts (+3/+2) 2.63 eV below HSE06's conduction-band bottom. Not all of that study's levels are settled.", "At a charge of −1, it has 1 V at 1.92 Å and 2 Te at 1.96 to 2.12 Å, where O had 1 V at 1.92 Å and 1 Te at 1.95 Å. At a charge of +2, with one unpaired electron and 84% of the atoms' spin on one N and one O, it has 1 O at 1.32 Å and 1 V at 1.90 Å, where O had 1 V at 1.92 Å and 1 Te at 1.95 Å (of which 1 Te is now 2.36 Å away), and lies 0.3 Å off the site, and one O atom has moved 1.1 Å towards the defect's site. At a charge of +3, with two unpaired electrons and 81% of the atoms' spin on one N and one O, it has 1 O at 1.22 Å and 1 V at 1.94 Å, where O had 1 V at 1.92 Å and 1 Te at 1.95 Å (of which 1 Te is now 2.91 Å away), and lies 0.7 Å off the site, and one Te atom has moved 1.2 Å away from the defect's site.", "At a charge of +3, DD-RSH-CAM leaves a force of 1.3 eV/Å, net of any in the perfect cell, on an atom, so that state might gain up to some tenths of an eV by relaxing.", "These further numbers aren't settled. By DD-RSH-CAM's own states, at +3, +2, +1 and −1, (+2/−1) lies 2.47 eV above the valence-band top.", "The remaining notes are on the crystal's structure and ground state.", "Learned potentials relaxed some other structures of this formula and put them higher, and DFT didn't calculate them, so one may still be lower."]}, "run_times": {"this_property": ["Our DFT code, r²SCAN DFPT permittivity and Born charges with their ground state (32 atoms, 24 k-points, further k-points of its own for the field's response): 31 s on 16 vCPUs (Intel Xeon).", "Our DFT code, RPA@r²SCAN dielectric matrix at one q-point with its ground state (32 atoms, 2 k-points, 1,708 empty bands, 150 eV screening cutoff): 1.8 min on 16 vCPUs (Intel Xeon).", "Our DFT code, DD-RSH-CAM single point (32 atoms, 45 k-points): 9.0 min on 16 vCPUs (Intel Xeon).", "Our DFT code, r²SCAN single point (32 atoms, 24 k-points): 14 s on 4 vCPUs (Intel Xeon).", "Our DFT code, HSE06 single point (32 atoms, 45 k-points): 3.2 min on 16 vCPUs (Intel Xeon).", "Our DFT code, r²SCAN single point with band energies (32 atoms, 54 k-points, bands at 4 k-points): 7 s on 16 vCPUs (AMD EPYC).", "Our DFT code, r²SCAN DFPT Γ-point phonons, permittivity and Born charges with their ground state (32 atoms, 24 k-points, further k-points of its own for the field's response): 2.3 min on 16 vCPUs (Intel Xeon).", "pydefect, finite-size charge corrections, 32 runs: 2 to 4 s each on 4 vCPUs, summing to 89 s.", "Its runs, timed or not, include those on the perfect crystal, and the semilocal search for the defect's structures."]}}